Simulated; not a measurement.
{"formula": "Au6Zn5", "space_group": "Immm", "property": "relaxed structure and formation energy", "method": {"name": "r²SCAN", "program": "dft", "known_error": "On alloys and other crystals with few anions or none in our tests, it missed measured formation enthalpies by 0.05 eV per atom and volumes by 1.5% on average. Its competing phases and elements may have used any of our builds. Put on one zero, their energies agreed within 0.13 meV per atom in nine of ten, but about one magnetic run in fifty ended in another state."}, "notes": ["A learned potential took the relaxation's first steps, and DFT finished it. No distortion of lower symmetry was looked for, except any that an order of spins or orbitals brings, so the crystal may be unstable against one.", "The values with spin–orbit coupling rest on a further run, with no atom moved. All the others leave it out.", "The hull is built from a list of measured and predicted phases of these elements, in the same method. Most of those were relaxed by a learned potential and then loosely by DFT, which in a few left the potential's cell as it was.", "In our tests the cohesive energies of 22 transition metals missed by 0.4 eV per atom on average, and a compound carries its elements' errors in proportion.", "The states at the Fermi level are averaged over about 0.1 eV.", "A label such as Au1 counts that element's sites, in the structure's order.", "The formation energy is relative to fcc Au and hcp Zn."], "values": {"formation_energy_eV_per_atom": -0.197, "energy_above_hull_meV_per_atom": 21, "cohesive_energy_eV_per_atom": 2.73, "band_gap_eV": 0.0, "states_at_fermi_level_per_eV_per_atom": 0.27, "unenhanced_sommerfeld_coefficient_mJ_per_K2_per_mol_of_atoms": 0.63, "density_g_per_cm3": 13.96, "volume_Å3_per_atom": 16.31, "magnetic_order": "none", "formation_energy_with_spin_orbit_eV_per_atom": -0.201, "band_gap_with_spin_orbit_eV": 0.0, "states_at_fermi_level_with_spin_orbit_per_eV_per_atom": 0.28, "dimensions_of_bonding": 3, "is_polar": false, "nearest_neighbours_Å": {"Au–Zn": 2.62}, "neighbours": {"Au1": "6 Zn (2 at 2.70, 2 at 2.73 and 2 at 2.74 Å) and 5 Au (1 at 2.96 and 4 at 3.01 Å)", "Au2": "7 Zn at 2.62 to 2.77 Å and 3 Au (1 at 2.96 and 2 at 3.01 Å)", "Zn1": "8 Au (4 at 2.62 and 4 at 2.74 Å) and 4 Zn at 3.10 Å [distorted cuboctahedron]", "Zn2": "8 Au (2 at 2.73 and 6 at 2.74 Å) and 6 Zn (2 at 3.05, 2 at 3.10 and 2 at 3.12 Å)", "Zn3": "8 Au (4 at 2.66, 2 at 2.70 and 2 at 2.77 Å) and 4 Zn (2 at 3.05 and 2 at 3.12 Å) [distorted anticuboctahedron]"}, "lowest_mixture_of_other_formulas": [{"formula": "AuZn", "space_group": "P2_13", "share_of_atoms": 0.636, "formation_energy_eV_per_atom": -0.232, "structure_is_by_analogy": true}, {"formula": "Au5Zn3", "space_group": "Ibam", "share_of_atoms": 0.364, "formation_energy_eV_per_atom": -0.192, "structure_is_from": "the Materials Project"}], "energy_above_that_mixture_meV_per_atom": 21}, "structure": {"cell": {"a": 4.402, "b": 6.23, "c": 13.085}, "sites": [["Au", "4g", 0, 0.2624, 0], ["Au", "8l", 0, 0.2377, 0.343], ["Zn", "2b", 0, 0.5, 0.5], ["Zn", "4i", 0, 0, 0.1668], ["Zn", "4j", 0.5, 0, 0.3278]], "relaxed_in": "r²SCAN", "before_relaxation": {"source": "a calculated one from the Alexandria database", "space_group": "Immm", "cell": {"a": 4.418, "b": 6.386, "c": 13.218}, "sites": [["Au", "4g", 0, 0.2633, 0], ["Au", "8l", 0, 0.2378, 0.3432], ["Zn", "2b", 0, 0.5, 0.5], ["Zn", "4i", 0, 0, 0.1674], ["Zn", "4j", 0.5, 0, 0.3273]]}}, "notes_on_the_results": {"notes": ["The AuZn in the mixture lies 10 meV per atom below a measured form, which is in space group Pm-3m (COD 1510322).", "Another structure of this formula, one built by analogy with a form of Au₆Hg₅, in space group P6_3/mcm, lies 3 meV per atom below the crystal, which counts as a tie, and its volume is about 4% larger.", "No lower state came from starting with parallel spins."]}, "run_times": {"relaxation_and_ground_state": ["The learned potential PET-MAD, first guess at the structure, which DFT may not use (11 atoms): 11 s on 4 vCPUs (AMD EPYC).", "r²SCAN single point, 5 runs (11 atoms): from 12 s (192 k-points, light settings) to 28 s (480 k-points) on 4 vCPUs (AMD EPYC), summing to 96 s.", "r²SCAN relaxation, 2 runs (11 atoms): 9 s (192 k-points, 5 steps) and 26 s (480 k-points, 8 steps) on 16 vCPUs (AMD EPYC).", "r²SCAN single point with band energies (11 atoms, 243 k-points, bands at 220 k-points): 16 s on 16 vCPUs (AMD EPYC).", "r²SCAN single point with density of states (11 atoms, 135 k-points, 1,080-point k-mesh for the density of states): 14 s on 16 vCPUs (AMD EPYC).", "r²SCAN+SOC single point with density of states (11 atoms, 135 k-points, 1,080-point k-mesh for the density of states): 37 s on 16 vCPUs (AMD EPYC).", "Together these used 34 vCPU-minutes."]}}